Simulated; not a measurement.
{"step": "CH3CH2I* → CH3CHI* + H*", "covered_by": "N(CH3)2*, 5 in the cell, or 4.5 a nm²", "face": "Mo(110)", "about": "Part of a network of reactions for the thermal atomic layer deposition of Mo on itself. The slab was cut from the crystal at rev-vdW-DF2's lattice (a = 3.149 Å), and is 6.7 Å thick, with its lowest 50% of atoms held. In rev-vdW-DF2's tests of this slab with Cl, CO and an adatom, a finer k-mesh than the energies' moved an energy of adsorption by up to 0.03 eV (1.5%), a wider cell (where the site was the same) by 0.02 eV (0.8%), and more held layers by 0.02 eV (0.9%), where the percentages are of those energies' mean size. ", "method": "Plane-wave PAW DFT in our DFT code. rev-vdW-DF2 made the structures and vibrations, from starts that learned potentials proposed, and r²SCAN+rVV10, optB88-vdW and RPBE are single points on those structures. optB88-vdW is close kin to rev-vdW-DF2, so their agreement shows little. RPBE has no dispersion, so it binds large fragments too weakly, to the slab and to each other. A star marks what is adsorbed. Energies are electronic, with no zero-point energy unless they say so. PET-MAD ran with D3 dispersion. The slab is Mo64, with its lowest 32 atoms held, in a cell of 1.12 nm² by 25 Å, with a dipole correction. Its k-mesh is 2×2 shifted for structures and 3×3 for energies, which are extrapolated from a Gaussian smearing of 0.2 eV. Each energy had a search for lower electronic states. rev-vdW-DF2's also tested for a magnet, and the other methods have spin only where it found one. In a bond or a structure the slab's atoms are marked (s) and the layer's (l), and z is from the slab's highest atom under the layer alone. Atoms count as bonded within 1.22 times the sum of their covalent radii plus 0.1 Å, and hollows of different stacking aren't told apart. Wavenumbers are with the slab held still, so by the reduced mass the stretch of a bond to one of its atoms is too low, by up to about half where that atom is much the lighter. The layer is held still too, so the stretch of a heavy atom's bond to one of its light atoms can be several times too low. The layer's copies are spectators, and whatever the equation names is added to them. Every structure has that same count, which stay whole on the slab but are arranged anew, and its energy is taken against the layer alone, as its own search arranged it, which needn't be the lowest way. What is added can squeeze the spectators into the rest of a small cell, which can cost more than on a wide face at this coverage. Only a metal atom that is added, bare or in a complex, may bond to spectators, and not if one of its ligands is their like. Any other bond to one counts as another species, and so as another step. Whether such a layer would form, or last at a process's temperature, isn't tested here. Each reactant and product is at its lowest found, in a cell of its own with the whole layer.", "the_layer_alone_in_rev-vdW-DF2": {"copies_by_their_bonds": {"N to 2 Mo": 3, "H to 1 Mo; N to 2 Mo": 2}}, "search": "The learned potential PET-MAD began 18 scans and 40 guesses with the bonds half made, tried tops in 80 further arrangements of the spectators, and refined the lowest. DFT tried 3 of its lowest paths, and a lower one may exist. Moves between sites, of the spectators too, are taken to be faster than the step.", "known_errors": ["Against 15 barriers of small molecules on Ru, Rh, Ir and NiAl, derived from measurements (three are those of functionals that match molecular beams, one of them RPBE), the mean absolute error was 0.41 eV (46% of the mean size) in rev-vdW-DF2, 0.50 (55%) in r²SCAN+rVV10, 0.35 (39%) in optB88-vdW and 0.16 (18%) in RPBE. On average rev-vdW-DF2 put the 7 from the gas 0.56 eV (77%) too low, the 5 splittings on the surface 0.29 eV (31%) too low and the 3 recombinations 0.28 eV (22%) too high. In rev-vdW-DF2, 29 differences between them of over 0.2 eV (0.87 on average) were 58% off, and 86% had the right sign. So rev-vdW-DF2 missed our pass mark (0.2 eV and 25%, with differences under 50% off and 85% right in sign). RPBE met it. Trends between faces are barely tested. No measured case had a halogen, a precursor or a large ligand, or was on Mo or a silicide.", "That check is of clean faces. Among spectators only two values were checked, water's binding among O on Ru and CO's barrier to burning among O on Rh (with 0.44 of a layer, against the measured 0.5), and the mean absolute error was 0.18 eV (20% of the mean size) in rev-vdW-DF2, 0.33 (37%) in r²SCAN+rVV10, 0.18 (21%) in optB88-vdW and 0.27 (30%) in RPBE. These are too few for a pass.", "A lower arrangement may exist. A fragment that is no step's reactant has seldom had such a start.", "Of 161 random states and tops on covered faces, a search twice as long from another seed found one lower by over 0.1 eV for 29 (18%), by 1.12 eV at most, and only a higher one for 25. It found one for 1 of the 2 that had none.", "In 14 random cases with no spin in the narrower cells, VASP's r²SCAN+rVV10 gave the saddles' heights over their two ends within 0.008 eV of this program's on average (1.0% of their mean size), and 0.04 eV at worst."], "outcome": "The top is a saddle that was converged on DFT's forces, with a negative curvature along its mode. DFT relaxations from its two sides gave the structures before and after it. Those could stop at 0.05 eV/Å, so either may be a shelf and no true minimum.", "top_above_the_reactants_eV": {"covered": {"rev-vdW-DF2": 1.87, "r²SCAN+rVV10": 1.86, "optB88-vdW": 2.03, "RPBE": 2.58, "range": "0.72 eV, 35% of their mean size (0.17 eV without RPBE)"}}, "top_above_the_free_molecule_eV": {"covered": {"rev-vdW-DF2": 1.28, "r²SCAN+rVV10": 1.16, "optB88-vdW": 1.31, "RPBE": 3.24, "range": "2.08 eV, 119% of their mean size (0.15 eV without RPBE)", "signs": "agree"}}, "rates": {"about": "By transition-state theory, at kT/h over the highest in free energy of the top and the two sides, with no tunnelling, diffusion or count of equivalent paths. Where two fragments meet, a constant is per site, and is to be multiplied by both coverages. The adsorbate's atoms vibrate harmonically on a rigid slab, with imaginary modes and those under 50 cm⁻¹ raised to that, which understates the entropy of what is loosely bound. They leave out the layer's own vibrations and the entropy of its arrangements. The products apart have no energy here, so no rise to them is counted.", "°C": [200, 300, 400], "forward": {"rev-vdW-DF2_zero_point_change_to_the_top_eV": -0.15, "rev-vdW-DF2_prefactor_over_the_top_at_300_°C_per_s": "3.0e+11", "log10_rate_constant_per_s": {"rev-vdW-DF2": [-6.9, -3.7, -1.4], "r²SCAN+rVV10": [-6.8, -3.6, -1.3], "optB88-vdW": [-8.6, -5.0, -2.6], "RPBE": [-14.4, -9.9, -6.7], "range": [7.6, 6.3, 5.4], "range_without_RPBE": [1.8, 1.4, 1.3]}}, "from_the_gas": {"about": "Of an ideal gas that is trapped at every collision, and then either leaves or takes this step, on 15 sites a nm². It assumes a free way to where the path begins, which may be a ready hole in the layer, so the real chance may be orders of magnitude lower.", "collisions_per_site_and_s_at_10_Pa": [6500.0, 5900.0, 5400.0], "log10_chance_per_collision_if_the_way_in_is_free": {"rev-vdW-DF2": [-17.1, -14.8, -13.2], "r²SCAN+rVV10": [-15.8, -13.8, -12.3], "optB88-vdW": [-17.5, -15.2, -13.5], "RPBE": [-38.0, -32.1, -27.9], "range": [22.2, 18.3, 15.6], "range_without_RPBE": [1.7, 1.4, 1.2]}}}, "in_rev-vdW-DF2": {"apart": {"CH3CH2I*": "I to 1 Mo", "H*": "H to 3 Mo"}, "along_the_path": {"before": {"eV_against_the_top_on_the_structures_mesh": -1.86, "parting_C5–H6_Å": 1.09, "bonded": "I to 1 Mo"}, "top": {"eV_against_the_top_on_the_structures_mesh": 0.0, "parting_C5–H6_Å": 1.64, "bonded": "C to 1 Mo; H to 1 Mo; I to 2 Mo"}, "after": {"eV_against_the_top_on_the_structures_mesh": -2.65, "parting_C5–H6_Å": 2.73, "bonded": "C to 3 Mo; H to 3 Mo; H to 1 Mo; I to 4 Mo"}}, "at_the_top": {"bonds_to_the_slab_Å": {"C5–Mo(s)": [2.69], "H6–Mo(s)": [1.87], "I8–Mo(s)": [2.69, 2.93]}, "own_bonds_Å": {"C1–H2": 1.1, "C1–H3": 1.1, "C1–H4": 1.1, "C1–C5": 1.52, "C5–H7": 1.09, "C5–I8": 2.22}, "bader_charge_e": -0.48, "bader_charges_e": {"C1": 0.03, "H2": 0.0, "H3": -0.01, "H4": -0.01, "C5": -0.34, "H6": -0.16, "H7": 0.03, "I8": -0.03}, "work_function_eV": {"the_layer_alone": 3.07, "with_it": 2.98}, "wavenumbers_cm-1": "1269i 77 86 126 132 171 234 272 303 428 654 830 945 991 1001 1182 1349 1428 1434 1526 2909 2965 3004 3046", "to_the_nearest_spectators_Å": ["H7–H(l) 1.89", "I8–H(l) 2.79", "I8–H(l) 2.89"]}}, "notes": ["CH3CHI* has no energy on this layer, as no state was found in which both stay whole, with no bond between them that would count as another species.", "The clean face's top is no saddle.", "Past the top further bonds part, to give CH3CH* + H* + I*, so the path doesn't end at the equation's products.", "In RPBE the reactant lies above the free molecule at this structure, so barriers and rates from that state mean little there."], "doubts": ["Some of these results are doubtful; see the notes after them."], "notes_on_the_results": {"doubts": ["CH3CH2I* had the program's warning on its electronic state: density in vacuum."]}, "run_times": ["a search for a fragment's layers with the learned potential PET-MAD (136 atoms): 2,316 s on 16 vCPUs (AMD EPYC).", "anneals by molecular dynamics, and relaxations with a learned potential, and not DFT (109 atoms): 113 s on one shared H100.", "relaxations with a learned potential, and not DFT (109 atoms): 2 s on one shared H100.", "rev-vdW-DF2 relaxation of a slab in our DFT code, 5 runs (109 atoms): 74 to 183 s each on 16 vCPUs (AMD EPYC, Intel Xeon).", "rev-vdW-DF2 single point on a slab in our DFT code, with a search for lower electronic states, 3 runs (109 to 117 atoms): 50 to 515 s each on 16 vCPUs (AMD EPYC, Intel Xeon).", "a search for a fragment's poses with the learned potential PET-MAD (72 atoms): 280 s on 16 vCPUs (AMD EPYC).", "a search for a step's saddles with the learned potential PET-MAD, 2 runs (72 to 117 atoms): 2,704 to 3,224 s each on 16 vCPUs (AMD EPYC, Intel Xeon).", "a search for a fragment's poses among spectators with the learned potential PET-MAD (117 atoms): 620 s on 16 vCPUs (AMD EPYC).", "rev-vdW-DF2 search for a saddle and its ends in our DFT code, with the learned potential PET-MAD choosing the steps (117 atoms): 2,406 s on 16 vCPUs (AMD EPYC).", "r²SCAN+rVV10 single point on a slab in our DFT code, with a search for lower electronic states, 2 runs (109 to 117 atoms): 133 to 408 s each on 16 vCPUs (AMD EPYC, Intel Xeon).", "optB88-vdW single point on a slab in our DFT code, with a search for lower electronic states, 2 runs (109 to 117 atoms): 53 to 65 s each on 16 vCPUs (AMD EPYC).", "RPBE single point on a slab in our DFT code, with a search for lower electronic states, 2 runs (109 to 117 atoms): 45 to 51 s each on 16 vCPUs (AMD EPYC).", "rev-vdW-DF2 force constants of an adsorbate by finite differences in our DFT code, 2 runs (117 atoms): 390 to 551 s each on 16 vCPUs (AMD EPYC, Intel Xeon)."]}